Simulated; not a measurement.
{"formula": "C14H12BrN5O2", "space_group": "P-1", "property": "orbital make-up of the electronic states", "method": {"name": "r²SCAN+rVV10, with Löwdin's projections of the states", "program": "our DFT code", "known_error": "In our tests on 61 crystals, our DFT code and VASP agreed within 0.05 eV on a centre and 1 point on a share nine times in ten, but another choice of orbitals often changes a share by 10 to 60% of itself, and typically moves a centre by 0.1 eV, or by 0.3 for an early metal's d and 0.7 for a metal's p."}, "notes": ["Our DFT code projects the states on free atoms' orbitals, made orthogonal by Löwdin's method, and our own script averages over energy, so counts and shares are approximate.", "A shell's centre is the mean energy of the middle 80% of its filled states, over all its element's atoms, and its marks are the means around their 10% and 90% points. Its count includes its share of the bonds, so a formally empty shell has one too.", "Energies are from the valence-band top, and states are counted down to −12 eV. A shell may have gaps between its marks, so its centre is a mean and needn't be a level. Weight in a distant band can pull a mark far out, and the centre too.", "The shares of the highest filled and the lowest empty state are means over any states that are degenerate with them. Those within 0.3 eV can differ, since a flatter band nearby can outweigh that state.", "The rest of the states lies in shells that aren't named, such as most elements' outer s, or in no orbital, as between the atoms.", "These states are calculated without spin–orbit coupling, which would split Br 4p.", "The remaining notes are on the crystal's structure and ground state.", "In a crystal of molecules, the gap in r²SCAN+rVV10 was typically 35 to 45% narrower than by G₀W₀ in our tests."], "caution": "Some of these results are doubtful; see the notes after them.", "structure": {"cell": {"a": 7.315, "b": 8.801, "c": 11.059, "alpha": 77.93, "beta": 87.82, "gamma": 81.77}, "sites": [["C", "2i", 0.0259, 0.3115, 0.3847], ["C", "2i", 0.0321, 0.806, 0.3952], ["C", "2i", 0.0388, 0.013, 0.2058], ["C", "2i", 0.0723, 0.7859, 0.5201], ["C", "2i", 0.1075, 0.2693, 0.6389], ["C", "2i", 0.1345, 0.9047, 0.2997], ["C", "2i", 0.1489, 0.2658, 0.7624], ["C", "2i", 0.2048, 0.8641, 0.5616], ["C", "2i", 0.2144, 0.363, 0.5488], ["C", "2i", 0.2697, 0.4785, 0.3314], ["C", "2i", 0.3157, 0.0871, 0.1126], ["C", "2i", 0.3274, 0.893, 0.2995], ["C", "2i", 0.4174, 0.9848, 0.2054], ["C", "2i", 0.4079, 0.3827, 0.2605], ["H", "2i", 0.0546, 0.1789, 0.0497], ["H", "2i", 0.11, 0.9626, 0.8002], ["H", "2i", 0.1711, 0.5557, 0.267], ["H", "2i", 0.3423, 0.5458, 0.3813], ["H", "2i", 0.3414, 0.352, 0.1844], ["H", "2i", 0.3506, 0.5863, 0.8422], ["H", "2i", 0.3763, 0.1612, 0.0357], ["H", "2i", 0.3797, 0.4859, 0.7256], ["H", "2i", 0.4071, 0.8101, 0.3714], ["H", "2i", 0.4341, 0.0218, 0.7972], ["H", "2i", 0.474, 0.2763, 0.3206], ["H", "2i", 0.4962, 0.5751, 0.143], ["O", "2i", 0.0081, 0.6645, 0.7261], ["O", "2i", 0.3405, 0.4288, 0.5775], ["N", "2i", 0.1312, 0.099, 0.1169], ["N", "2i", 0.1681, 0.3794, 0.4254], ["N", "2i", 0.1872, 0.2676, 0.8629], ["N", "2i", 0.3123, 0.9294, 0.5968], ["N", "2i", 0.4452, 0.5223, 0.7936], ["Br", "2i", 0.2837, 0.7337, 1]], "relaxed_in": "r²SCAN+rVV10", "starting_structure": "a measured one from the Crystallography Open Database"}, "values": {"filled_shells": {"C 2p": {"electrons_per_atom": 2.5, "centre_eV": -5.68, "lower_mark_eV": -9.9, "upper_mark_eV": -2.2}, "H 1s": {"electrons_per_atom": 0.6, "centre_eV": -6.54, "lower_mark_eV": -10.1, "upper_mark_eV": -3.7}, "O 2p": {"electrons_per_atom": 4.7, "centre_eV": -3.38, "lower_mark_eV": -6.8, "upper_mark_eV": -1.0}, "N 2p": {"electrons_per_atom": 3.5, "centre_eV": -5.46, "lower_mark_eV": -10.1, "upper_mark_eV": -2.1}, "Br 4p": {"electrons_per_atom": 5.7, "centre_eV": -0.64, "lower_mark_eV": -0.9, "upper_mark_eV": -0.5}}, "shares_within_0.3_eV_of_the_valence_band_top_percent": {"C 2p": 52, "N 2p": 23, "O 2p": 20, "Br 4p": 4, "the rest": 1}, "shares_within_0.3_eV_of_the_conduction_band_bottom_percent": {"C 2p": 77, "N 2p": 17, "O 2p": 2, "the rest": 4}, "shares_of_the_highest_filled_state_percent": {"C 2p": 54, "O 2p": 23, "N 2p": 20, "Br 4p": 2, "the rest": 1}, "shares_of_the_lowest_empty_state_percent": {"C 2p": 77, "N 2p": 16, "O 2p": 2, "the rest": 4}}, "ground_state": {"method": "r²SCAN+rVV10", "program": "our DFT code", "energy_above_hull_meV_per_atom": 229, "magnetic_order": "none"}, "notes_on_the_results": {"notes": ["What a shell has below the lowest energy that is counted, as in the 2s bands of N, O and F, is left out, so its count can be short. That limit may run through a band here, so the marks and centres of H 1s and N 2p may depend on it."]}, "run_times": {"this_property": ["Our DFT code, r²SCAN+rVV10 single point with density of states (68 atoms, 36 k-points, 280-point k-mesh for the density of states): 2.2 min on 16 vCPUs (AMD EPYC)."]}}